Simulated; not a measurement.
{"formula": "Au3InSb2", "space_group": "I4/mmm", "property": "Mössbauer parameters", "of": {"nucleus": "121Sb"}, "method": {"name": "r²SCAN", "program": "dft", "known_error": "In our tests its isomer shifts missed 16 measured ones by 0.5 mm/s on average, and its quadrupole couplings missed 83 measured ones of various elements, three of them Sb's, by 10% in the median."}, "notes": ["The parameters are for atoms at rest. Velocities are for the γ ray of 37.13 keV. The coupling is eQVzz, for the ground level's tabulated quadrupole moment Q of −543 mb (Stone, IAEA, INDC(NDS)-0833, 2021).", "The isomer shift is against InSb, from the density at the nucleus by a straight line that is fitted to the measured shifts of 16 sites. In our tests that line put InSb itself at +0.47 mm/s, and not at zero. How well it ranks similar crystals hasn't been tested.", "Spin–orbit coupling is left out, which can move the gradients at and beside Au, In and Sb. In our tests it moved some heavy elements' by next to nothing, and Bi's in Bi₂Se₃ by over half."], "values": {"sites": {"Sb": {"isomer_shift_mm_per_s": -1.44, "quadrupole_coupling_mm_per_s": 4.28, "Vzz_1e21_V_per_m2": -9.77, "asymmetry": 0, "Vzz_axis": "along c (towards a neighbouring Au)"}}}, "structure": {"cell": {"a": 3.979, "c": 17.599}, "sites": [["Au", "2a", 0, 0, 0], ["Au", "4e", 0, 0, 0.3291], ["In", "2b", 0, 0, 0.5], ["Sb", "4e", 0, 0, 0.1555]], "relaxed_in": "r²SCAN", "starting_structure": "a calculated one from the Alexandria database"}, "ground_state": {"method": "r²SCAN", "program": "dft", "energy_above_hull_meV_per_atom": 30, "magnetic_order": "none"}, "notes_on_the_results": {"notes": ["By Löwdin's projections, Sb's valence shell holds 1.82 s and 3.42 p electrons, of which the p orbital along the axis of Vzz holds 1.21 electrons, and the two across it 1.11 each on average. These counts move charge from anions to cations, so they compare only between sites with like neighbours, and to about 0.03 electron. In our tests an imbalance of under 0.2 electron followed the gradient poorly. In a few test crystals an s electron was worth about −19 mm/s of shift, and a p electron +1."]}, "run_times": {"this_property": ["r²SCAN single point with electric field gradients (6 atoms, 3,087 k-points): 10 s on 16 vCPUs (AMD EPYC).", "r²SCAN single point with electric field gradients (6 atoms, 1,600 k-points): 21 s on 4 vCPUs (AMD EPYC).", "r²SCAN single point (6 atoms, 675 k-points): 18 s on 4 vCPUs (AMD EPYC).", "Together these used 5.3 vCPU-minutes."]}}